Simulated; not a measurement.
{"formula": "Hf2Rh3Zn", "space_group": "P-3m1", "property": "orbital make-up of the electronic states", "method": {"name": "r²SCAN, with Löwdin's projections of the states", "program": "our DFT code", "known_error": "In our tests on 61 crystals, our DFT code and VASP agreed within 0.05 eV on a centre and 1 point on a share nine times in ten, but another choice of orbitals often changes a share by 10 to 60% of itself, and typically moves a centre by 0.1 eV, or by 0.3 for an early metal's d and 0.7 for a metal's p."}, "notes": ["Our DFT code projects the states on free atoms' orbitals, made orthogonal by Löwdin's method, and our own script averages over energy, so counts and shares are approximate.", "A shell's centre is the mean energy of the middle 80% of its filled states, over all its element's atoms, and its marks are the means around their 10% and 90% points. Its count includes its share of the bonds, so a formally empty shell has one too.", "In our tests against measurement (in arXiv:1505.05245 and arXiv:2007.11150), r²SCAN put the d states of Zn and Cd 1.6 to 3.2 eV too high.", "Energies are from the Fermi level, and states are counted down to −12 eV, or −17 for Hf 5d and Zn 3d. A shell may have gaps between its marks, so its centre is a mean and needn't be a level. Weight in a distant band can pull a mark far out, and the centre too.", "Densities of states are of both spins, and are converged to about 5%, except beside narrow peaks and in dips. Those at the Fermi level are averaged over about 0.1 eV, so beside a steep edge they take in its tail.", "The rest of the states lies in shells that aren't named, such as most elements' outer s, or in no orbital, as between the atoms. Most metals' empty p shells aren't projected on, so their neighbours' counts and shares take in part of that weight.", "These states are calculated without spin–orbit coupling, which would split Hf 5d."], "values": {"filled_shells": {"Hf 5d": {"electrons_per_atom": 2.9, "centre_eV": -3.52, "lower_mark_eV": -5.6, "upper_mark_eV": -1.0}, "Rh 4d": {"electrons_per_atom": 8.4, "centre_eV": -3.35, "lower_mark_eV": -5.0, "upper_mark_eV": -1.9}, "Zn 3d": {"electrons_per_atom": 10.0, "centre_eV": -7.5, "lower_mark_eV": -7.6, "upper_mark_eV": -7.1}}, "states_at_the_fermi_level_per_eV_per_atom": 0.66, "mean_states_per_eV_per_atom_in_ranges_from_the_fermi_level": {"−1.5 to 0 eV": 0.32, "−0.3 to 0 eV": 0.44, "0 to 0.3 eV": 0.77, "0 to 1.5 eV": 0.75}, "shares_at_the_fermi_level_percent": {"Rh 4d": 48, "Hf 5d": 28, "the rest": 24}, "states_at_the_fermi_level_per_eV_per_atom_of_its_element": {"Hf 5d": 0.55, "Rh 4d": 0.64, "Zn 3d": 0.007}}, "structure": {"cell": {"a": 4.481, "c": 10.972}, "sites": [["Hf", "1a", 0, 0, 0], ["Hf", "1b", 0, 0, 0.5], ["Hf", "2d", "1/3", "2/3", 0.1832], ["Rh", "2c", 0, 0, 0.2498], ["Rh", "2d", "1/3", "2/3", 0.4219], ["Rh", "2d", "1/3", "2/3", 0.9201], ["Zn", "2d", "1/3", "2/3", 0.665]], "relaxed_in": "r²SCAN", "starting_structure": "a calculated one from the Alexandria database"}, "ground_state": {"method": "r²SCAN", "program": "our DFT code", "energy_above_hull_meV_per_atom": 33, "magnetic_order": "none"}, "notes_on_the_results": {"notes": ["Within 1.5 eV of the Fermi level the density of states, per eV and atom and averaged over about 0.1 eV, is highest (0.82) at the upper end of that range. Within 1.5 eV of the Fermi level it is lowest (0.15) at −0.65 eV."]}, "run_times": {"this_property": ["Our DFT code, r²SCAN single point with density of states (12 atoms, 324 k-points, 1,734-point k-mesh for the density of states): 20 s on 16 vCPUs (AMD EPYC)."]}}